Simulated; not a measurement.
{"formula": "Na2PbUSe4", "space_group": "P2/m", "property": "refractive index and optical absorption", "method": {"name": "r²SCAN+rVV10 by independent particles, moved to HSE06's gap, without excitons, local fields, phonons or spin–orbit coupling", "program": "dft", "known_error": "We have no test on magnets, and in our tests on 54 other crystals with direct gaps over 1.2 eV, it missed the refractive index measured below the gap by 3% on average."}, "notes": ["Spin–orbit coupling, which is left out, splits a partly filled f shell, and may change the gap and this spectrum markedly.", "The onsets share the error of HSE06's gap. We have no test on such magnets, and in our tests on four magnetic dioxides of actinides HSE06 missed the measured gap by 0.3 eV on average.", "The remaining notes are on the crystal's structure and ground state.", "A partly filled 5f shell has several states in r²SCAN, and a calculation can end in one that is up to 0.1 eV per atom above the lowest, with another gap and another ranking of the magnetic orders.", "The ground state's moments on uranium are the spins alone, without the orbital moments that spin–orbit coupling brings. The real moments on uranium, and their order, may be quite different, or they may vanish.", "r²SCAN puts the filled 5f levels of uranium too high and the empty ones too low, so the real gap may be much wider than r²SCAN's.", "r²SCAN+rVV10 can choose the wrong magnetic order, or give one to a crystal that really has none."], "caution": "Some of these results are doubtful; see the notes after them.", "values": {"refractive_index_at_long_wavelengths": 2.52, "electronic_permittivity": 6.37, "refractive_index_at_589_nm": 2.76, "refractive_index_at_589_nm_by_polarisation": {"nearly perpendicular to the bc plane": 2.52, "at 5° from c": 2.83, "along b": 2.92}, "birefringence_at_long_wavelengths": 0.237, "birefringence_at_589_nm": 0.402, "abbe_number": null, "onset_of_direct_absorption_at_1_per_μm_eV": 2.3, "onset_above_band_gap_eV": 0.37, "onset_of_direct_absorption_at_10_per_μm_eV": 2.64, "direct_absorption_at_589_nm_per_μm": 0.083, "efficiency_of_an_ideal_solar_cell_0.5_μm_thick_by_direct_absorption_percent": 13.7}, "structure": {"cell": {"a": 7.207, "b": 4.244, "c": 7.431, "beta": 109.41}, "sites": [["Na", "1a", 0, 0, 0], ["Na", "1f", 0, 0.5, 0.5], ["Pb", "1e", 0.5, 0.5, 0], ["U", "1g", 0.5, 0, 0.5], ["Se", "2m", 0.2612, 0, 0.7295], ["Se", "2n", 0.264, 0.5, 0.2688]], "relaxed_in": "r²SCAN+rVV10", "starting_structure": "a calculated one from the Alexandria database"}, "ground_state": {"method": "r²SCAN+rVV10", "program": "dft", "energy_above_hull_meV_per_atom": 15, "magnetic_order": "antiferromagnetic", "kind_of_order_is_decided_in_this_method": false}, "notes_on_the_results": {"notes": ["Every transition is moved up by 1.10 eV, which makes the least direct gap 2.00 eV, as in HSE06. The band gap in HSE06 is 1.94 eV, and without phonons nothing is absorbed between the two.", "The transition across r²SCAN+rVV10's least direct gap is forbidden or nearly so: its Kane energy 2|p|²/m is under 0.01 eV. The first transition at that point whose mean Kane energy is 1 eV or more lies 2.73 eV higher.", "Direct absorption that is under 1 per μm, but can still matter in a thick piece, begins at the least direct gap of 2.00 eV.", "Some polarisation reaches 1 per μm at 2.19 eV, and each has done so by 2.45 eV. But they don't all reach it at once until 2.86 eV.", "Light of 589 nm lies above the direct gap, so the index there is the real part of a complex one, which we haven't tested and which can change fast with the wavelength. The mean index rises by 0.3386 from 656 to 486 nm, for an Abbe number of 5.2, which doesn't count, since the crystal absorbs at or near those wavelengths.", "Sunlight (AM1.5G) offers 16.1 mA/cm² above the band gap of 1.94 eV, of which a film 500 nm thick on a mirror, with no reflection at its front, absorbs 9.2 by direct transitions. With only the radiative loss of a perfect absorber with that gap, a film's efficiency would be 13.7%. That is as uncertain as the absorption near the edge.", "The shift exceeds the gap that it corrects, so the strength of the absorption near the edge is uncertain. Where that absorption is strong, the index is uncertain too, even at long wavelengths. In a magnet one shift for all transitions is crude, and those within an ion's own shell, which colour many such crystals, are missing. With Pb and uranium, spin–orbit coupling could lower the edge by anything from almost nothing to about 1.2 eV, and no value from this spectrum is corrected for that. If p, d or f levels of Pb and uranium form a band edge, spin–orbit coupling mixes them, which can brighten a weak or forbidden transition, though not one that parity forbids, and can shrink the spread between polarisations. r²SCAN+rVV10 misplaces the f levels of uranium, so the transitions from or to them are unreliable.", "The remaining notes are on the crystal's structure and ground state.", "The magnetic order is undecided, since the lowest states are too close to rank with confidence.", "The gap depends on the order: in r²SCAN+rVV10 and on the same k-points, another state, with a net moment of 2.0 μB per formula unit, has a gap that is 0.08 eV narrower."]}, "run_times": {"this_property": ["HSE06 single point with band energies, 2 runs (16 atoms, 20 k-points, bands at 9 k-points, spin-polarised): 22 to 67 min each on 16 vCPUs.", "PBEsol+U single point, 3 runs (16 atoms, 6 k-points, spin-polarised): 24 s to 2.2 min each on 4 vCPUs (Intel Xeon), summing to 3.7 min.", "PBEsol+U search for the lowest filling of the orbitals (16 atoms, 6 k-points, spin-polarised, light settings): 9.1 min on 4 vCPUs (Intel Xeon).", "r²SCAN+rVV10 single point with independent-particle optics, 2 runs (16 atoms, 100 k-points, spin-polarised): 6.8 min (1 k-point for the optics, 49 empty bands) and 31 min (101 empty bands, k·p interpolation between the k-points) on 16 vCPUs (Intel Xeon).", "Together these used 35 vCPU-hours."]}}